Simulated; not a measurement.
{"series": "Gases in borophosphosilicate glass with three B and two P to 14 Si", "what_changes": "the gas", "about": "These values are gathered from the members' own records, and the series may have further members that aren't given here. A pair of members is compared in the methods that have both. The methods disagree on it if two put it in opposite orders, each by more than any stated margin, and it's otherwise too close to tell if one is within that margin. Signs are counted likewise. A percentage is null where the mean size is within the margin. Agreement between methods doesn't show that they're right.", "quantities": [{"quantity": "the energy of solution at the lowest site, above the free gas, in eV", "methods_and_checks": ["Plane-wave PAW DFT in VASP 6.6.1, at Γ, as medians over up to five periodic amorphous cells of about 100 to 150 atoms, each with one whole, neutral molecule or atom of the gas. The cells were quenched by a learned potential, or built by bond switching with an assumed chemistry, and then relaxed by DFT. A learned potential proposed the sites and paths, with N₂ standing in for O₂ and NO, and r²SCAN+rVV10 converged those that decide. The other methods are single points at its structures, and r²SCAN alone lacks long-range dispersion. There is no zero-point or thermal term. Only the whole gas is followed. One that reacts with a film may be held more tightly, or pass through in another form, which these values leave out. r²SCAN+rVV10's medians, with zero-point energy, were compared with measurements by marks that were set beforehand. For He, Ne, H₂, O₂, Ar and N₂ in plain, melt-quenched amorphous SiO₂ they're 0.07 eV from silica glass's heats of solution on average, and five bind too strongly. That passes the mark of 0.1 eV, but is 64% of their mean size, so it shows little more than that they're small. SiO₂ of ordinary density that was built by bond switching does the same. No other member was checked."], "members": [{"member": "He", "note": "In 5 of 5 cells, r²SCAN+rVV10 gives -0.04, -0.04, -0.06, -0.04 and -0.05.", "r²SCAN+rVV10": -0.04, "PBE0-D3(BJ)": -0.05, "r²SCAN": 0.0}, {"member": "Ne", "note": "In 5 of 5 cells, r²SCAN+rVV10 gives -0.15, -0.15, -0.18, -0.16 and -0.17.", "rev-vdW-DF2": -0.1, "PBE0-D3(BJ)": -0.08}, {"member": "Ar", "note": "In 5 of 5 cells, r²SCAN+rVV10 gives -0.18, -0.25, -0.26, -0.23 and -0.26.", "rev-vdW-DF2": -0.18, "PBE0-D3(BJ)": -0.18}, {"member": "Kr", "note": "In 5 of 5 cells, r²SCAN+rVV10 gives -0.15, -0.27, -0.23, -0.23 and -0.25.", "PBE0-D3(BJ)": -0.19, "r²SCAN": 0.02}, {"member": "Xe", "note": "In 5 of 5 cells, r²SCAN+rVV10 gives -0.02, -0.26, -0.13, -0.16 and -0.13.", "r²SCAN+rVV10": -0.13, "rev-vdW-DF2": -0.04, "PBE0-D3(BJ)": -0.13, "r²SCAN": 0.24}, {"member": "H₂", "note": "In 5 of 5 cells, r²SCAN+rVV10 gives -0.12, -0.13, -0.16, -0.13 and -0.15.", "r²SCAN+rVV10": -0.13, "r²SCAN": -0.05}, {"member": "HF", "note": "In 5 of 5 cells, r²SCAN+rVV10 gives -0.71, -0.77, -0.56, -0.70 and -0.90. Doubts: the gas sometimes reacted with the film in the learned potential.", "rev-vdW-DF2": -0.58, "PBE0-D3(BJ)": -0.6}, {"member": "H₂O"}, {"member": "NH₃", "note": "Doubts: a relaxation is unfinished.", "r²SCAN": -0.75}, {"member": "CH₄", "note": "In 5 of 5 cells, r²SCAN+rVV10 gives -0.23, -0.29, -0.28, -0.29 and -0.32.", "r²SCAN+rVV10": -0.29, "PBE0-D3(BJ)": -0.27, "r²SCAN": -0.04}, {"member": "CO", "note": "In 5 of 5 cells, r²SCAN+rVV10 gives -0.26, -0.33, -0.33, -0.29 and -0.31.", "PBE0-D3(BJ)": -0.27, "r²SCAN": -0.05}, {"member": "N₂", "note": "In 5 of 5 cells, r²SCAN+rVV10 gives -0.19, -0.29, -0.27, -0.25 and -0.27.", "r²SCAN+rVV10": -0.27, "rev-vdW-DF2": -0.2, "r²SCAN": 0.0}, {"member": "NO", "note": "In 5 of 5 cells, r²SCAN+rVV10 gives -0.34, -0.36, -0.42, -0.36 and -0.37.", "PBE0-D3(BJ)": -0.26}, {"member": "O₂", "note": "In 5 of 5 cells, r²SCAN+rVV10 gives -0.25, -0.29, -0.33, -0.30 and -0.31.", "PBE0-D3(BJ)": -0.17, "r²SCAN": -0.08}, {"member": "HCl", "note": "In 5 of 5 cells, r²SCAN+rVV10 gives -0.54, -0.59, -0.46, -0.54 and -0.61. Doubts: the gas sometimes reacted with the film in the learned potential.", "PBE0-D3(BJ)": -0.51}, {"member": "CO₂", "note": "In 5 of 5 cells, r²SCAN+rVV10 gives -0.52, -0.46, -0.48, -0.51 and -0.40.", "rev-vdW-DF2": -0.38, "PBE0-D3(BJ)": -0.38}, {"member": "Cl₂", "note": "In 5 of 5 cells, r²SCAN+rVV10 gives -0.36, -0.62, -0.49, -0.44 and -0.53.", "PBE0-D3(BJ)": -0.38, "r²SCAN": -0.02}]}, {"quantity": "the barrier to permeation, which is the highest energy on the lowest endless path minus the free gas's, in eV", "methods_and_checks": ["Plane-wave PAW DFT in VASP 6.6.1, at Γ, as medians over up to five periodic amorphous cells of about 100 to 150 atoms, each with one whole, neutral molecule or atom of the gas. The cells were quenched by a learned potential, or built by bond switching with an assumed chemistry, and then relaxed by DFT. A learned potential proposed the sites and paths, with N₂ standing in for O₂ and NO, and r²SCAN+rVV10 converged those that decide. The other methods are single points at its structures, and r²SCAN alone lacks long-range dispersion. There is no zero-point or thermal term. Only the whole gas is followed. One that reacts with a film may be held more tightly, or pass through in another form, which these values leave out. r²SCAN+rVV10's medians, with zero-point energy, were compared with measurements by marks that were set beforehand. Plain, melt-quenched amorphous SiO₂ passes, against silica glass. For He, Ne, H₂, O₂, Ar and N₂ the barriers to diffusion are off by 0.11 eV (14%) on average, and the permeabilities, at 200 to 1,000 °C, by a factor of 5. With Kr too, the permeabilities' activation energies are off by 0.16 eV (19%). Ar's barriers are too high, and O₂'s and N₂'s too low. SiO₂ of ordinary density that was built by bond switching is too open: its permeabilities are about 30 times too high, and their activation energies just miss their mark of 25%. A looser set of four barriers to diffusion, whose real films may differ from these cells, is off by 44%, and misses its mark of 35%. He's in amorphous ZrSiO₄ is within 1%, and water's is too low by under 10% in SiO₂ and by about a quarter in porous SiCOH, but H₂'s in hydrogenated carbon is six times too high. Against membranes that probably have pores or defects, with no mark, the activation energies of He and H₂ in SiC:H are six to eight times too high, and in the most methylated SiCOH, He's is about 20% too high and CO₂'s a third of the measured one. So a deposited film may pass a gas far more easily than these cells do. No other member was checked."], "members": [{"member": "He", "note": "In 5 of 5 cells, r²SCAN+rVV10 gives 0.17, 0.34, 0.33, 0.14 and 0.11.", "r²SCAN+rVV10": 0.17, "PBE0-D3(BJ)": 0.18, "r²SCAN": 0.22}, {"member": "Ne", "note": "In 5 of 5 cells, r²SCAN+rVV10 gives 0.22, 0.48, 0.52, 0.18 and 0.12.", "r²SCAN+rVV10": 0.22, "rev-vdW-DF2": 0.38, "PBE0-D3(BJ)": 0.38, "r²SCAN": 0.33}, {"member": "Ar", "rev-vdW-DF2": 1.08, "PBE0-D3(BJ)": 1.12}, {"member": "Kr", "note": "Doubts: the film settled round the gas.", "r²SCAN+rVV10": 1.53, "rev-vdW-DF2": 1.59, "PBE0-D3(BJ)": 1.63, "r²SCAN": 1.83}, {"member": "Xe", "note": "In 5 of 5 cells, r²SCAN+rVV10 gives 2.41, 2.95, 3.45, 1.97 and 1.55. Doubts: a lower path may have been missed; the film settled round the gas.", "r²SCAN+rVV10": 2.41, "rev-vdW-DF2": 2.33, "PBE0-D3(BJ)": 2.46, "r²SCAN": 2.84}, {"member": "H₂", "note": "In 5 of 5 cells, r²SCAN+rVV10 gives 0.24, 0.49, 0.38, 0.17 and 0.12. Doubts: a cell's value may be too low.", "r²SCAN+rVV10": 0.24, "r²SCAN": 0.33}, {"member": "HF", "note": "In 5 of 5 cells, r²SCAN+rVV10 gives -0.17, 0.15, 0.23, -0.16 and -0.21. Doubts: the gas sometimes reacted with the film in the learned potential.", "rev-vdW-DF2": -0.02}, {"member": "H₂O", "note": "In 5 of 5 cells, r²SCAN+rVV10 gives -0.03, 0.16, 0.06, -0.01 and -0.14. Doubts: a lower path may have been missed.", "rev-vdW-DF2": 0.11, "PBE0-D3(BJ)": 0.13, "r²SCAN": 0.2}, {"member": "NH₃", "note": "In 5 of 5 cells, r²SCAN+rVV10 gives 0.30, 0.56, 0.54, 0.36 and 0.08. Doubts: a lower path may have been missed; a relaxation is unfinished; a cell's value is only a lower bound.", "rev-vdW-DF2": 0.44, "PBE0-D3(BJ)": 0.45}, {"member": "CH₄", "note": "Doubts: the film settled round the gas; a lower path may have been missed.", "rev-vdW-DF2": 1.35, "PBE0-D3(BJ)": 1.31, "r²SCAN": 1.55}, {"member": "CO", "note": "Doubts: a relaxation failed.", "PBE0-D3(BJ)": 0.8, "r²SCAN": 0.96}, {"member": "N₂", "note": "In 5 of 5 cells, r²SCAN+rVV10 gives 0.99, 1.41, 0.92, 0.68 and 0.48."}, {"member": "NO", "note": "In 5 of 5 cells, r²SCAN+rVV10 gives 0.48, 0.93, 0.68, 0.39 and 0.25.", "rev-vdW-DF2": 0.6}, {"member": "O₂"}, {"member": "HCl", "note": "Doubts: the gas sometimes reacted with the film in the learned potential; in DFT the gas reacts on its path.", "r²SCAN": 1.23}, {"member": "CO₂"}, {"member": "Cl₂", "note": "Doubts: a lower path may have been missed.", "r²SCAN+rVV10": 1.4, "rev-vdW-DF2": 1.36, "PBE0-D3(BJ)": 1.52, "r²SCAN": 1.88}]}, {"quantity": "the barrier to diffusion, which is the highest energy on the lowest endless path minus the lowest site's, in eV", "methods_and_checks": ["Plane-wave PAW DFT in VASP 6.6.1, at Γ, as medians over up to five periodic amorphous cells of about 100 to 150 atoms, each with one whole, neutral molecule or atom of the gas. The cells were quenched by a learned potential, or built by bond switching with an assumed chemistry, and then relaxed by DFT. A learned potential proposed the sites and paths, with N₂ standing in for O₂ and NO, and r²SCAN+rVV10 converged those that decide. The other methods are single points at its structures, and r²SCAN alone lacks long-range dispersion. There is no zero-point or thermal term. Only the whole gas is followed. One that reacts with a film may be held more tightly, or pass through in another form, which these values leave out. r²SCAN+rVV10's medians, with zero-point energy, were compared with measurements by marks that were set beforehand. Plain, melt-quenched amorphous SiO₂ passes, against silica glass. For He, Ne, H₂, O₂, Ar and N₂ the barriers to diffusion are off by 0.11 eV (14%) on average, and the permeabilities, at 200 to 1,000 °C, by a factor of 5. With Kr too, the permeabilities' activation energies are off by 0.16 eV (19%). Ar's barriers are too high, and O₂'s and N₂'s too low. SiO₂ of ordinary density that was built by bond switching is too open: its permeabilities are about 30 times too high, and their activation energies just miss their mark of 25%. A looser set of four barriers to diffusion, whose real films may differ from these cells, is off by 44%, and misses its mark of 35%. He's in amorphous ZrSiO₄ is within 1%, and water's is too low by under 10% in SiO₂ and by about a quarter in porous SiCOH, but H₂'s in hydrogenated carbon is six times too high. Against membranes that probably have pores or defects, with no mark, the activation energies of He and H₂ in SiC:H are six to eight times too high, and in the most methylated SiCOH, He's is about 20% too high and CO₂'s a third of the measured one. So a deposited film may pass a gas far more easily than these cells do. No other member was checked."], "members": [{"member": "He", "note": "In 5 of 5 cells, r²SCAN+rVV10 gives 0.21, 0.38, 0.38, 0.19 and 0.16.", "rev-vdW-DF2": 0.26, "r²SCAN": 0.22}, {"member": "Ne", "note": "In 5 of 5 cells, r²SCAN+rVV10 gives 0.37, 0.63, 0.70, 0.34 and 0.29.", "r²SCAN+rVV10": 0.37}, {"member": "Ar", "rev-vdW-DF2": 1.23}, {"member": "Kr", "note": "Doubts: the film settled round the gas.", "r²SCAN+rVV10": 1.69, "rev-vdW-DF2": 1.71, "PBE0-D3(BJ)": 1.75, "r²SCAN": 1.71}, {"member": "Xe", "note": "In 5 of 5 cells, r²SCAN+rVV10 gives 2.43, 3.21, 3.58, 2.14 and 1.69. Doubts: a lower path may have been missed; the film settled round the gas.", "r²SCAN+rVV10": 2.43, "rev-vdW-DF2": 2.28, "PBE0-D3(BJ)": 2.49, "r²SCAN": 2.47}, {"member": "H₂", "note": "In 5 of 5 cells, r²SCAN+rVV10 gives 0.36, 0.62, 0.54, 0.30 and 0.27. Doubts: a cell's value may be too low.", "rev-vdW-DF2": 0.45, "PBE0-D3(BJ)": 0.38}, {"member": "HF", "note": "In 5 of 5 cells, r²SCAN+rVV10 gives 0.54, 0.92, 0.79, 0.54 and 0.69. Doubts: the gas sometimes reacted with the film in the learned potential."}, {"member": "H₂O", "note": "In 5 of 5 cells, r²SCAN+rVV10 gives 0.95, 0.85, 0.79, 0.69 and 0.90. Doubts: a lower path may have been missed.", "rev-vdW-DF2": 0.87, "r²SCAN": 0.84}, {"member": "NH₃", "note": "Doubts: a lower path may have been missed; a relaxation is unfinished; a cell's value is only a lower bound.", "r²SCAN+rVV10": 1.52, "rev-vdW-DF2": 1.57, "PBE0-D3(BJ)": 1.62, "r²SCAN": 1.55}, {"member": "CH₄", "note": "Doubts: the film settled round the gas; a lower path may have been missed.", "r²SCAN+rVV10": 1.49, "rev-vdW-DF2": 1.55, "PBE0-D3(BJ)": 1.51, "r²SCAN": 1.5}, {"member": "CO", "note": "In 5 of 5 cells, r²SCAN+rVV10 gives 0.94, 1.58, 1.62, 0.89 and 0.73. Doubts: a relaxation failed."}, {"member": "N₂", "PBE0-D3(BJ)": 1.18}, {"member": "NO", "r²SCAN": 0.84}, {"member": "O₂", "rev-vdW-DF2": 0.81, "PBE0-D3(BJ)": 0.83}, {"member": "HCl", "note": "Doubts: the gas sometimes reacted with the film in the learned potential; in DFT the gas reacts on its path.", "r²SCAN+rVV10": 1.47, "rev-vdW-DF2": 1.46, "PBE0-D3(BJ)": 1.53, "r²SCAN": 1.53}, {"member": "CO₂", "rev-vdW-DF2": 1.4, "PBE0-D3(BJ)": 1.36, "r²SCAN": 1.31}, {"member": "Cl₂", "note": "In 5 of 5 cells, r²SCAN+rVV10 gives 1.76, 2.57, 2.06, 1.61 and 1.57. Doubts: a lower path may have been missed.", "r²SCAN+rVV10": 1.76, "rev-vdW-DF2": 1.61, "PBE0-D3(BJ)": 1.71, "r²SCAN": 1.77}]}]}